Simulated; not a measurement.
{"formula": "C16H11Cl2CuN3O2", "space_group": "P-1", "property": "magnetic ground state among collinear orders", "method": {"name": "r²SCAN+rVV10", "program": "dft", "known_error": "On insulators without a U in our tests, it told rightly whether a magnet has a net moment or is an antiferromagnet in 124 of 135, missed measured ordered moments by 0.4 μB on average, and gave an order to 9 of 22 that really have none. Its competing phases and elements may have used any of our builds. Put on one zero, their energies agreed within 0.13 meV per atom in nine of ten, but about one magnetic run in fifty ended in another state."}, "notes": ["The moments are spins alone, and a site's is that within a sphere whose radius is about 0.4 of its atom's shortest bond.", "A label such as N2 counts that element's sites, in the structure's order.", "r²SCAN binds monovalent Cu in halides too weakly against divalent Cu and the metal, by 0.3 to 0.5 eV for each Cu atom in our tests against measurement. So it makes the real CuCl, CuBr and CuI unstable, and halides with less Cu too stable.", "Without a U, the gap in r²SCAN+rVV10 of a compound with moments on an open d shell can be several times too narrow."], "caution": "Some of these results are doubtful; see the notes after them.", "values": {"magnetic_order": "antiferromagnetic", "kind_of_order_is_decided_in_this_method": true, "net_moment_μB_per_formula_unit": 0.0, "site_moments_μB": {"Cu": [0.61, -0.61], "N2": [0.04, -0.04], "N3": [0.06, -0.06], "Cl1": [0.09, -0.09], "Cl2": [0.1, -0.1]}, "list_of_orders": [{"order": "the ground state's order (spins opposed in none of the Cu–Cu pairs at 3.43 Å, all at 7.09 Å, all at 7.73 Å and all at 8.55 Å)", "energy_meV_per_magnetic_atom": -0.9}, {"order": "spins opposed in none of the Cu–Cu pairs at 3.43 Å, all at 7.09 Å, all at 7.73 Å and none at 8.55 Å", "energy_meV_per_magnetic_atom": -0.9}, {"order": "spins opposed in none of the Cu–Cu pairs at 3.43 Å, all at 7.09 Å, none at 7.73 Å and none at 8.55 Å", "energy_meV_per_magnetic_atom": -0.7}, {"order": "spins opposed in none of the Cu–Cu pairs at 3.43 Å, all at 7.09 Å, none at 7.73 Å and all at 8.55 Å", "energy_meV_per_magnetic_atom": -0.7}, {"order": "spins opposed in all of the Cu–Cu pairs at 3.43 Å, all at 7.09 Å, none at 7.73 Å and none at 8.55 Å", "energy_meV_per_magnetic_atom": -0.4}, {"order": "parallel spins", "energy_meV_per_magnetic_atom": 0}]}, "structure": {"cell": {"a": 8.279, "b": 9.233, "c": 10.339, "alpha": 83.47, "beta": 85.61, "gamma": 70.65}, "sites": [["Cu", "2i", 0.0846, 0.0995, 0.3782], ["C", "2i", 0.0094, 0.3116, 0.9255], ["C", "2i", 0.0162, 0.1824, 0.0094], ["C", "2i", 0.0792, 0.4104, 0.3352], ["C", "2i", 0.1068, 0.5461, 0.3534], ["C", "2i", 0.1575, 0.3526, 0.8943], ["C", "2i", 0.1691, 0.0939, 0.0672], ["C", "2i", 0.1696, 0.4857, 0.8138], ["C", "2i", 0.2377, 0.5381, 0.4327], ["C", "2i", 0.2696, 0.6826, 0.7458], ["C", "2i", 0.2925, 0.2664, 0.4727], ["C", "2i", 0.3091, 0.2655, 0.958], ["C", "2i", 0.3145, 0.1373, 0.0441], ["C", "2i", 0.3108, 0.535, 0.8163], ["C", "2i", 0.3318, 0.3964, 0.4938], ["C", "2i", 0.3722, 0.7882, 0.7318], ["C", "2i", 0.4662, 0.438, 0.8759], ["O", "2i", 0.3977, 0.5391, 0.1285], ["O", "2i", 0.4572, 0.3018, 0.9406], ["N", "2i", 0.0558, 0.5954, 0.7365], ["N", "2i", 0.116, 0.7174, 0.6971], ["N", "2i", 0.1692, 0.2737, 0.3936], ["H", "2i", 0.0273, 0.6564, 0.3107], ["H", "2i", 0.0988, 0.8486, 0.9689], ["H", "2i", 0.1121, 0.6185, 0.1139], ["H", "2i", 0.1752, -0.0076, 0.1332], ["H", "2i", 0.2608, 0.6444, 0.4464], ["H", "2i", 0.3172, 0.88, 0.7963], ["H", "2i", 0.3612, 0.1531, 0.5178], ["H", "2i", 0.3702, 0.8442, 0.6331], ["H", "2i", 0.4311, 0.0738, 0.0937], ["H", "2i", 0.4345, 0.3833, 0.5577], ["H", "2i", 0.5026, 0.7243, 0.7595], ["Cl", "2i", 0.0415, 0.0768, 0.6363], ["Cl", "2i", 0.3527, 0.9272, 0.3617]], "relaxed_in": "r²SCAN+rVV10", "starting_structure": "a measured one from the Crystallography Open Database"}, "ground_state": {"method": "r²SCAN+rVV10", "program": "dft", "energy_above_hull_meV_per_atom": 270}, "notes_on_the_results": {"notes": ["By their coarse meshes of k-points, the list's energies can be several meV off.", "The lowest orders that were compared lie within 1 meV per magnetic atom of each other, so in this method the crystal would order only below about 10 K, if at all, unless other pairs of spins couple more strongly.", "Spins are parallel out to 3.43 Å, and opposed in all of the Cu–Cu pairs at 7.09 Å and in all at 7.73 Å. The spins form (1 1 −1) layers 2.1 to 3.4 Å apart, two up and two down.", "This is the lowest state found from 17 collinear starts. The list's distances and energies, per Cu, are from rougher runs with fewer k-points, on the structure relaxed from parallel spins. With the full k-points, and relaxed only where that promised a gain, this state lies 0.9 meV per Cu below parallel spins. Relaxing this order promised next to no gain, so its structure is the one to which the parallel start relaxed. The list leaves out further states, from −0.4 up."]}}